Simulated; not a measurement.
{"formula": "Ni2ZnSn", "space_group": "Fm-3m", "property": "relaxed structure and formation energy", "method": {"name": "r²SCAN", "program": "dft", "known_error": "On alloys and other crystals with few anions or none in our tests, it missed measured formation enthalpies by 0.05 eV per atom and volumes by 1.5% on average. Its competing phases and elements may have used any of our builds. Put on one zero, their energies agreed within 0.13 meV per atom in nine of ten, but about one magnetic run in fifty ended in another state."}, "notes": ["A learned potential took the relaxation's first steps, and DFT finished it. No distortion of lower symmetry was looked for, except any that an order of spins or orbitals brings, so the crystal may be unstable against one.", "The values with spin–orbit coupling rest on a further run, with no atom moved. All the others leave it out.", "The hull is built from a list of measured and predicted phases of these elements, in the same method. Most of those were relaxed by a learned potential and then loosely by DFT, which in a few left the potential's cell as it was.", "In our tests the cohesive energies of 22 transition metals missed by 0.4 eV per atom on average, and a compound carries its elements' errors in proportion.", "The states at the Fermi level are averaged over about 0.1 eV.", "The formation energy is relative to ferromagnetic fcc Ni, hcp Zn and grey Sn.", "Our list of phases has no other structure of this formula, so none was compared.", "r²SCAN puts grey tin, the reference for Sn, about 0.1 eV per atom too far below white tin, the metal (against the real difference in Mehl et al., arXiv:2010.07168). So a metal's formation energy can be about 0.1 eV too high for each Sn atom, as our fit to measured intermetallics also finds, with a wide scatter. That changes its energy above the hull only where elemental Sn is a competing phase."], "values": {"formation_energy_eV_per_atom": -0.16, "energy_above_hull_meV_per_atom": 74, "cohesive_energy_eV_per_atom": 3.67, "band_gap_eV": 0.0, "states_at_fermi_level_per_eV_per_atom": 0.42, "unenhanced_sommerfeld_coefficient_mJ_per_K2_per_mol_of_atoms": 0.99, "density_g_per_cm3": 9.33, "volume_Å3_per_atom": 13.42, "magnetic_order": "none", "formation_energy_with_spin_orbit_eV_per_atom": -0.158, "band_gap_with_spin_orbit_eV": 0.0, "states_at_fermi_level_with_spin_orbit_per_eV_per_atom": 0.42, "dimensions_of_bonding": 3, "is_polar": false, "nearest_neighbours_Å": {"Ni–Sn": 2.59, "Ni–Zn": 2.59}, "neighbours": {"Ni": "4 Zn at 2.59 Å, 4 Sn at 2.59 Å and 6 Ni at 2.99 Å", "Zn": "8 Ni at 2.59 Å and 6 Sn at 2.99 Å", "Sn": "8 Ni at 2.59 Å and 6 Zn at 2.99 Å"}, "lowest_mixture_of_other_formulas": [{"formula": "Ni6Sn5", "space_group": "C2/c", "share_of_atoms": 0.485, "formation_energy_eV_per_atom": -0.226, "structure_is_from": "our own calculations"}, {"formula": "NiZn", "space_group": "P4/mmm", "share_of_atoms": 0.412, "formation_energy_eV_per_atom": -0.254, "structure_is_from": "the Materials Project"}, {"formula": "Ni2Zn3Sn2", "space_group": "P6_3/mmc", "share_of_atoms": 0.103, "formation_energy_eV_per_atom": -0.192, "structure_is_by_analogy": true}], "energy_above_that_mixture_meV_per_atom": 74}, "structure": {"cell": {"a": 5.988}, "sites": [["Ni", "8c", 0.25, 0.25, 0.25], ["Zn", "4a", 0, 0, 0], ["Sn", "4b", 0.5, 0.5, 0.5]], "relaxed_in": "r²SCAN", "before_relaxation": {"source": "a calculated one from the Alexandria database", "space_group": "Fm-3m", "cell": {"a": 6.068}, "sites": [["Ni", "8c", 0.25, 0.25, 0.25], ["Zn", "4a", 0, 0, 0], ["Sn", "4b", 0.5, 0.5, 0.5]]}}, "notes_on_the_results": {"notes": ["The relaxed crystal is itself among the listed phases, one built by analogy with a form of MgNi₂Sn.", "No lower state came from starting with parallel spins."]}, "run_times": {"relaxation_and_ground_state": ["The learned potential PET-OMat, first guess at the structure, which DFT may not use (4 atoms): 10 s on 4 vCPUs (AMD EPYC).", "r²SCAN single point, 4 runs (4 atoms): from 6 s (9×9×9 k-mesh, spin-polarised, light settings) to 7 s (6×6×6 k-mesh, spin-polarised) on 4 vCPUs (AMD EPYC), summing to 25 s.", "r²SCAN relaxation, 2 runs (4 atoms): 7 s (9×9×9 k-mesh, 5 steps) and 13 s (16×16×16 k-mesh, 4 steps) on 4 vCPUs (AMD EPYC).", "r²SCAN single point with band energies (4 atoms, 9×9×9 k-mesh, bands at 145 k-points): 7 s on 4 vCPUs (AMD EPYC).", "r²SCAN single point with density of states (4 atoms, 14×14×14 k-mesh): 9 s on 4 vCPUs (AMD EPYC).", "r²SCAN+SOC single point with density of states (4 atoms, 14×14×14 k-mesh): 11 s on 16 vCPUs (AMD EPYC).", "Together these used 7.7 vCPU-minutes."]}}